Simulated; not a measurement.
{"formula": "Zn3Fe2O7", "space_group": "Cmc2_1", "property": "refractive index and optical absorption", "method": {"name": "r²SCAN+U by independent particles, moved to HSE06's gap, without excitons, local fields, phonons or spin–orbit coupling", "program": "dft", "known_error": "We have no test on magnets, and in our tests on 54 other crystals with direct gaps over 1.2 eV, it missed the refractive index measured below the gap by 3% on average."}, "notes": ["The onsets share the error of HSE06's gap. In our tests on 44 magnetic insulators of 3d metals, HSE06 missed the measured gap, mostly an edge of absorption, by 0.7 eV on average, and was usually too wide.", "The remaining notes are on the crystal's structure and ground state.", "In our tests on oxides, the gap in r²SCAN with a U missed measured ones by 0.5 eV on average, and was about as often too wide as too narrow.", "r²SCAN+U can choose the wrong magnetic order, or give one to a crystal that really has none."], "caution": "Some of these results are doubtful; see the notes after them.", "values": {"refractive_index_at_long_wavelengths": 2.99, "electronic_permittivity": 8.91, "refractive_index_at_589_nm": 3.88, "refractive_index_at_589_nm_by_polarisation": {"along a": 3.91, "along b": 3.51, "along c": 4.22}, "birefringence_at_long_wavelengths": 0.366, "birefringence_at_589_nm": 0.715, "abbe_number": null, "onset_of_direct_absorption_at_1_per_μm_eV": 1.62, "onset_above_band_gap_eV": 0.07, "onset_of_direct_absorption_at_10_per_μm_eV": 1.81, "direct_absorption_at_589_nm_per_μm": 37, "efficiency_of_an_ideal_solar_cell_0.5_μm_thick_by_direct_absorption_percent": 28.2}, "structure": {"cell": {"a": 17.679, "b": 5.248, "c": 5.121}, "sites": [["Zn", "4a", 0, 0.2261, 0], ["Zn", "8b", 0.196, 0.2685, 0.0718], ["Fe", "8b", 0.1035, 0.2579, 0.526], ["O", "4a", 0, 0.1449, 0.61], ["O", "8b", 0.0784, 0.4045, 0.2083], ["O", "8b", 0.1331, 0.0774, 0.816], ["O", "8b", 0.2044, 0.3621, 0.4588]], "relaxed_in": "r²SCAN+U (U = 2.5 eV on Fe)", "starting_structure": "a calculated one from the Alexandria database"}, "ground_state": {"method": "r²SCAN+U", "program": "dft", "energy_above_hull_meV_per_atom": 116, "magnetic_order": "antiferromagnetic"}, "notes_on_the_results": {"notes": ["Every transition is moved up by 0.93 eV, which makes the least direct gap 1.60 eV, as in HSE06. The band gap in HSE06 is 1.55 eV, and without phonons nothing is absorbed between the two.", "The transition across r²SCAN+U's least direct gap is weak: its Kane energy 2|p|²/m is 0.04 eV, as a mean over polarisations (0.03 along a, 0.10 along b and 0.00 along c). No transition at that point up to 3.0 eV higher has a mean Kane energy of 1 eV.", "Some polarisation reaches 1 per μm at 1.60 eV, and at 1.72 eV all of them do, a spread of 0.11 eV. By axis, it is first reached at 1.67 eV along a, 1.60 eV along b and 1.72 eV along c.", "Up to 9 eV, the mean ε₂, smoothed by 0.1 eV, has peaks of 13 at 2.2 eV and 8.2 at 3.5 eV.", "Light of 589 nm lies above the direct gap, so the index there is the real part of a complex one, which we haven't tested and which can change fast with the wavelength. The mean index doesn't rise from 656 nm to 486, where it is 4.32 and 2.72, so it has no Abbe number.", "Sunlight (AM1.5G) offers 27.1 mA/cm² above the band gap of 1.55 eV, of which a film 500 nm thick on a mirror, with no reflection at its front, absorbs 24.5 by direct transitions. With only the radiative loss of a perfect absorber with that gap, a film's efficiency would be 28.2%. That is as uncertain as the absorption near the edge.", "The shift exceeds the gap that it corrects, so the strength of the absorption near the edge is uncertain. Where that absorption is strong, the index is uncertain too, even at long wavelengths. In a magnet one shift for all transitions is crude, and those within an ion's own shell, which colour many such crystals, are missing.", "The order of its spins splits polarisations that the given structure makes alike, so the spread of the onsets is unsure, and the birefringence may owe something to that order."]}, "run_times": {"this_property": ["HSE06 single point with band energies (48 atoms, 18 k-points, bands at 7 k-points, spin-polarised): 1.9 min on 32 vCPUs (AMD EPYC).", "r²SCAN+U single point with independent-particle optics (48 atoms, 96 k-points, 48-point k-mesh for the optics, 376 bands, k·p interpolation between the k-points, spin-polarised): 4.9 min on 16 vCPUs (AMD EPYC).", "r²SCAN+U single point with independent-particle optics (48 atoms, 96 k-points, 1 k-point for the optics, 98 empty bands, spin-polarised): 3.9 min on 16 vCPUs (AMD EPYC).", "Together these used 3.3 vCPU-hours."]}}